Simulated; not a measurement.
{"formula": "Mn13Cr3O32", "space_group": "C2/m", "property": "orbital make-up of the electronic states", "method": {"name": "r²SCAN+U (U = 1.7 eV on Mn and 1 eV on Cr), with Löwdin's projections of the states", "program": "our DFT code", "known_error": "In our tests on eleven compounds of Cr to Ni, VASP's U, which acts on other orbitals than our DFT code's, gave the d states 1 to 9 points more of the valence edge, in one made the lowest empty state another band's, and moved the d states' centre up by up to 0.4 eV and the anion's p down by up to 0.6 in the five where those were compared, while another choice of orbitals often changes a share by 10 to 60% of itself."}, "notes": ["Our DFT code projects the states on free atoms' orbitals, made orthogonal by Löwdin's method, and our own script averages over energy, so counts and shares are approximate.", "A shell's centre is the mean energy of the middle 80% of its filled states, over all its element's atoms, and its marks are the means around their 10% and 90% points. Its count includes its share of the bonds, so a formally empty shell has one too.", "What a shell has below the lowest energy that is counted, as in the 2s bands of N, O and F, is left out, so its count can be short.", "Energies are from the valence-band top, and states are counted down to −12 eV. A shell may have gaps between its marks, so its centre is a mean and needn't be a level. Weight in a distant band can pull a mark far out, and the centre too.", "The U lowers the filled states of the shell that it acts on and raises the empty ones, so these figures depend on its size.", "The shares of the highest filled and the lowest empty state are means over any states that are degenerate with them. Those within 0.3 eV can differ, since a flatter band nearby can outweigh that state.", "The rest of the states lies in shells that aren't named, such as most elements' outer s, or in no orbital, as between the atoms. Most metals' empty p shells aren't projected on, so their neighbours' counts and shares take in part of that weight.", "The remaining notes are on the crystal's structure and ground state.", "In our tests on oxides, the gap in r²SCAN with a U missed measured ones by 0.5 eV on average, and was about as often too wide as too narrow.", "r²SCAN+U can choose the wrong magnetic order, or give one to a crystal that really has none."], "caution": "The crystal's structure or ground state is in some doubt; see the notes after the results.", "values": {"filled_shells": {"Mn 3d": {"electrons_per_atom": 4.8, "centre_eV": -4.16, "lower_mark_eV": -6.2, "upper_mark_eV": -1.7}, "Cr 3d": {"electrons_per_atom": 3.9, "centre_eV": -2.96, "lower_mark_eV": -5.6, "upper_mark_eV": -0.3}, "O 2p": {"electrons_per_atom": 4.8, "centre_eV": -3.14, "lower_mark_eV": -5.5, "upper_mark_eV": -1.0}}, "shares_within_0.3_eV_of_the_valence_band_top_percent": {"O 2p": 51, "Cr 3d": 40, "Mn 3d": 5, "the rest": 4}, "shares_within_0.3_eV_of_the_conduction_band_bottom_percent": {"Cr 3d": 56, "O 2p": 33, "Mn 3d": 7, "the rest": 4}, "shares_of_the_highest_filled_state_percent": {"O 2p": 48, "Cr 3d": 45, "Mn 3d": 4, "the rest": 3}, "shares_of_the_lowest_empty_state_percent": {"Cr 3d": 56, "O 2p": 31, "Mn 3d": 8, "the rest": 4}, "other_spins_edge_below_the_valence_band_top_eV": 0.76, "other_spins_edge_above_the_conduction_band_bottom_eV": 1.27, "top_and_bottom_have_opposite_spins": false}, "structure": {"cell": {"a": 11.456, "b": 11.434, "c": 9.902, "beta": 125.19}, "sites": [["Mn", "2a", 0, 0, 0], ["Mn", "4f", 0.25, 0.25, 0.5], ["Mn", "4i", 0.2494, 0, -0.0001], ["Mn", "8j", 0.2493, 0.1247, 0.2493], ["Mn", "8j", 0.2498, 0.1251, 0.7501], ["Cr", "2b", 0, 0.5, 0], ["Cr", "4h", 0, 0.2506, 0.5], ["O", "4i", 0.1316, 0, 0.235], ["O", "4i", 0.1471, 0, 0.7648], ["O", "4i", 0.3519, 0, 0.2347], ["O", "4i", 0.3665, 0, 0.7645], ["O", "8j", 0.1316, 0.1104, 0.0142], ["O", "8j", 0.1331, 0.1402, 0.5155], ["O", "8j", 0.1338, 0.2506, 0.7361], ["O", "8j", 0.134, 0.3605, 0.5161], ["O", "8j", 0.1339, 0.39, 0.0154], ["O", "8j", 0.1473, 0.2501, 0.2649]], "relaxed_in": "r²SCAN+U (U = 1.7 eV on Mn and 1 eV on Cr)", "starting_structure": "a calculated one from the Materials Project"}, "ground_state": {"method": "r²SCAN+U", "program": "our DFT code", "energy_above_hull_meV_per_atom": 106, "magnetic_order": "ferromagnetic"}, "notes_on_the_results": {"notes": ["The remaining notes are on the crystal's structure and ground state.", "The electrons with a U may settle in several states, and this is the lowest that a search found in this cell."]}, "run_times": {"this_property": ["Our DFT code, r²SCAN+U single point with density of states (48 atoms, 4×4×4 k-mesh, 448-point k-mesh for the density of states, spin-polarised): 13 min on 16 vCPUs (Intel Xeon)."]}}